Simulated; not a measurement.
{"formula": "Ca2HfSnO6", "space_group": "P2_1/c", "property": "band gap under pressure", "method": {"name": "r²SCAN, from cells of slightly less and more volume with the shape and atoms relaxed, at 0 K", "program": "dft", "known_error": "In our tests of r²SCAN on nine mostly stiff crystals without moments, the gap's dE/d ln V was on average 1.0 eV from the measured one and its dE/dP 7 meV per GPa, though a soft crystal's error per GPa can be many times that."}, "notes": ["The slopes leave out spin–orbit coupling, which can change them.", "The remaining notes are on the crystal's structure and ground state.", "The gap in r²SCAN is typically 20 to 30% too narrow, by our tests."], "structure": {"cell": {"a": 5.535, "b": 5.707, "c": 9.663, "beta": 124.79}, "sites": [["Ca", "4e", 0.2644, 0.051, 0.751], ["Hf", "2a", 0, 0, 0], ["Sn", "2d", 0.5, 0, 0.5], ["O", "4e", 0.1489, 0.0371, 0.2511], ["O", "4e", 0.2548, 0.7017, 0.0545], ["O", "4e", 0.3551, 0.2023, 0.053]], "relaxed_in": "r²SCAN", "starting_structure": "a calculated one from the Alexandria database"}, "values": {"gap_slope_with_pressure_meV_per_GPa": 41.3, "gap_slope_with_log_volume_eV": -6.99, "least_direct_gap_slope_with_log_volume_eV": -6.92, "hydrostatic_bulk_modulus_GPa": 169}, "ground_state": {"method": "r²SCAN", "program": "dft", "energy_above_hull_meV_per_atom": 0, "band_gap_eV": 5.1, "band_gap_with_spin_orbit_eV": 5.08, "magnetic_order": "none"}, "notes_on_the_results": {"notes": ["With 2% less and more volume (steps of 0.02 in ln V), and the shape and atoms relaxed, the pressure changes by +3.53 and −3.25 GPa, which is a bulk modulus of 169 GPa. Each 1% of volume changes a by 0.36%, b by 0.29% and c by 0.36%, and the angles too.", "The r²SCAN gap changes by +133 meV when squeezed and by −146 meV when stretched, so dE/d ln V is −6.99 eV and dE/dP is 41.3 meV per GPa.", "The least direct gap changes by +132 meV when squeezed and by −145 meV when stretched, so its dE/d ln V is −6.92 eV and its dE/dP is 40.9 meV per GPa."]}, "run_times": {"this_property": ["r²SCAN relaxation in a fixed cell, 7 runs (20 atoms, 150 k-points): from 12 s (1 step) to 25 s (3 steps) on 16 vCPUs (AMD EPYC), summing to 2.2 min.", "r²SCAN single point with band energies, 3 runs (20 atoms, 36 k-points, bands at 59 k-points): 9 to 11 s each on 16 vCPUs (AMD EPYC), summing to 31 s.", "Together these used 43 vCPU-minutes."]}}